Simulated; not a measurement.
{"formula": "BiMnO4", "space_group": "P2/c", "property": "refractive index and optical absorption", "method": {"name": "r²SCAN+U by independent particles, moved to HSE06's gap, without excitons, local fields, phonons or spin–orbit coupling", "program": "dft", "known_error": "We have no test on magnets, and in our tests on 54 other crystals with direct gaps over 1.2 eV, it missed the refractive index measured below the gap by 3% on average."}, "notes": ["In a magnet one shift for all transitions is crude, and those within an ion's own shell, which colour many such crystals, are missing. If p, d or f levels of Bi form a band edge, spin–orbit coupling mixes them, which can brighten a weak or forbidden transition, though not one that parity forbids, and can shrink the spread between polarisations.", "The onsets share the error of HSE06's gap. In our tests on 44 magnetic insulators of 3d metals, HSE06 missed the measured gap, mostly an edge of absorption, by 0.7 eV on average, and was usually too wide.", "The remaining notes are on the crystal's structure and ground state.", "In our tests on oxides, the gap in r²SCAN with a U missed measured ones by 0.5 eV on average, and was about as often too wide as too narrow.", "r²SCAN+U can choose the wrong magnetic order, or give one to a crystal that really has none."], "caution": "The crystal's structure or ground state is in some doubt; see the notes after the results.", "values": {"refractive_index_at_long_wavelengths": 2.8, "electronic_permittivity": 7.82, "refractive_index_at_589_nm": 2.98, "refractive_index_at_589_nm_by_polarisation": {"perpendicular to the ab plane": 2.68, "along b": 3.18, "along a": 3.07}, "birefringence_at_long_wavelengths": 0.243, "birefringence_at_589_nm": 0.499, "abbe_number": null, "onset_of_direct_absorption_at_1_per_μm_eV": 1.33, "onset_above_band_gap_eV": 0.09, "onset_of_direct_absorption_at_10_per_μm_eV": 1.79, "direct_absorption_at_589_nm_per_μm": 17, "efficiency_of_an_ideal_solar_cell_0.5_μm_thick_by_direct_absorption_percent": 28.8}, "structure": {"cell": {"a": 5.718, "b": 8.538, "c": 6.815, "beta": 112.69}, "sites": [["Bi", "2e", 0, 0.1255, 0.25], ["Bi", "2f", 0.5, 0.3696, 0.25], ["Mn", "2e", 0, 0.7554, 0.25], ["Mn", "2f", 0.5, 0.7788, 0.25], ["O", "4g", 0.1338, 0.2524, 0.0506], ["O", "4g", 0.2119, 0.0805, 0.7283], ["O", "4g", 0.2767, 0.3723, 0.7696], ["O", "4g", 0.3603, 0.2174, 0.4498]], "relaxed_in": "r²SCAN+U (U = 1.7 eV on Mn)", "starting_structure": "a calculated one from the Alexandria database"}, "ground_state": {"method": "r²SCAN+U", "program": "dft", "energy_above_hull_meV_per_atom": 100, "magnetic_order": "antiferromagnetic"}, "notes_on_the_results": {"notes": ["Every transition is moved up by 0.61 eV, which makes the least direct gap 1.27 eV, as in HSE06. The band gap in HSE06 is 1.24 eV, and without phonons nothing is absorbed between the two.", "The transition across r²SCAN+U's least direct gap is forbidden or nearly so: its Kane energy 2|p|²/m is under 0.01 eV. The first transition at that point whose mean Kane energy is 1 eV or more lies 2.15 eV higher.", "Some polarisation reaches 1 per μm at 1.29 eV, and at 1.63 eV all of them do, a spread of 0.34 eV. The first polarisation lies at 34° from c and the last at 28° from c, 61° apart.", "Up to 8 eV, the mean ε₂, smoothed by 0.1 eV, has peaks of 5.1 at 1.9 eV and 6.9 at 4.5 eV.", "Light of 589 nm lies above the direct gap, so the index there is the real part of a complex one, which we haven't tested and which can change fast with the wavelength. The mean index doesn't rise from 656 nm to 486, where it is 3.24 and 2.81, so it has no Abbe number.", "Sunlight (AM1.5G) offers 37.9 mA/cm² above the band gap of 1.24 eV, of which a film 500 nm thick on a mirror, with no reflection at its front, absorbs 33.1. With only the radiative loss of a perfect absorber with that gap, a film's efficiency would be 28.8%.", "The remaining notes are on the crystal's structure and ground state.", "The crystal's relaxation began in space group C2/c with 12 atoms in the primitive cell, and didn't keep that symmetry.", "The ground state's band edges weren't searched for again with spin–orbit coupling, so its gap with that may be too wide."]}, "run_times": {"this_property": ["HSE06 single point with band energies (48 atoms, 12 k-points, bands at 9 k-points, spin-polarised): 98 s on 32 vCPUs (AMD EPYC).", "r²SCAN+U single point with independent-particle optics (48 atoms, 192 k-points, 391 bands, k·p interpolation between the k-points, spin-polarised): 12 min on 16 vCPUs (AMD EPYC).", "r²SCAN+U single point with independent-particle optics (48 atoms, 192 k-points, 1 k-point for the optics, 100 empty bands, spin-polarised): 15 min on 16 vCPUs (AMD EPYC).", "Together these used 8.2 vCPU-hours."]}}